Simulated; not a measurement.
{"formula": "Na3Tl3CoBr8", "space_group": "R-3m", "property": "orbital make-up of the electronic states", "method": {"name": "r²SCAN+U+rVV10 (U = 2.3 eV on Co), with Löwdin's projections of the states", "program": "our DFT code", "known_error": "In our tests on eleven compounds of Cr to Ni, VASP's U, which acts on other orbitals than our DFT code's, gave the d states 1 to 9 points more of the valence edge, in one made the lowest empty state another band's, and moved the d states' centre up by up to 0.4 eV and the anion's p down by up to 0.6 in the five where those were compared, while another choice of orbitals often changes a share by 10 to 60% of itself."}, "notes": ["Our DFT code projects the states on free atoms' orbitals, made orthogonal by Löwdin's method, and our own script averages over energy, so counts and shares are approximate.", "A shell's centre is the mean energy of the middle 80% of its filled states, over all its element's atoms, and its marks are the means around their 10% and 90% points. Its count includes its share of the bonds, so a formally empty shell has one too.", "Energies are from the valence-band top, and states are counted down to −12 eV, or −17 for Tl 6s, Tl 6p and Br 4p. A shell may have gaps between its marks, so its centre is a mean and needn't be a level. Weight in a distant band can pull a mark far out, and the centre too.", "The U lowers the filled states of the shell that it acts on and raises the empty ones, so these figures depend on its size.", "The shares of the highest filled and the lowest empty state are means over any states that are degenerate with them. Those within 0.3 eV can differ, since a flatter band nearby can outweigh that state.", "The rest of the states lies in shells that aren't named, such as most elements' outer s, or in no orbital, as between the atoms. Most metals' empty p shells aren't projected on, so their neighbours' counts and shares take in part of that weight.", "These states are calculated without spin–orbit coupling, which would split Br 4p and Tl 6p.", "The remaining notes are on the crystal's structure and ground state.", "In our tests on five chlorides and bromides, the gap in r²SCAN with a U was up to 1.5 eV too narrow.", "r²SCAN+U+rVV10 can choose the wrong magnetic order, or give one to a crystal that really has none."], "caution": "The crystal's structure or ground state is in some doubt; see the notes after the results.", "values": {"filled_shells": {"Tl 6s": {"electrons_per_atom": 1.9, "centre_eV": -3.71, "lower_mark_eV": -5.0, "upper_mark_eV": -0.5}, "Tl 6p": {"electrons_per_atom": 0.8, "centre_eV": null, "lower_mark_eV": null, "upper_mark_eV": -1.5}, "Co 3d": {"electrons_per_atom": 7.2, "centre_eV": -3.82, "lower_mark_eV": -5.3, "upper_mark_eV": -1.4}, "Br 4p": {"electrons_per_atom": 5.5, "centre_eV": -1.9, "lower_mark_eV": -3.5, "upper_mark_eV": -0.8}}, "shares_within_0.3_eV_of_the_valence_band_top_percent": {"Br 4p": 75, "Tl 6s": 23, "Co 3d": 1, "the rest": 1}, "shares_within_0.3_eV_of_the_conduction_band_bottom_percent": {"Co 3d": 95, "Br 4p": 2, "Tl 6p": 1, "the rest": 2}, "shares_of_the_highest_filled_state_percent": {"Br 4p": 76, "Tl 6s": 23}, "shares_of_the_lowest_empty_state_percent": {"Co 3d": 94, "Br 4p": 2, "Tl 6p": 1, "the rest": 2}}, "structure": {"cell": {"a": 8.406, "c": 22.946}, "sites": [["Na", "9d", 0.5, 0, 0.5], ["Tl", "9e", 0.5, 0, 0], ["Co", "3b", 0, 0, 0.5], ["Br", "6c", 0, 0, 0.2377], ["Br", "18h", 0.1507, 0.8493, 0.565]], "relaxed_in": "r²SCAN+U+rVV10 (U = 2.3 eV on Co)", "starting_structure": "a calculated one from the Alexandria database"}, "ground_state": {"method": "r²SCAN+U+rVV10", "program": "our DFT code", "energy_above_hull_meV_per_atom": 45, "magnetic_order": "antiferromagnetic"}, "notes_on_the_results": {"notes": ["Part of Tl 6p lies far down, among the s bands, which pull its lower mark down to −14.2 eV, and can pull its centre too, which comes out at −4.34 eV, so neither is given as a value.", "The remaining notes are on the crystal's structure and ground state.", "The spins lie 8.4 Å or more apart and hardly couple, so they would be paramagnetic at all but the lowest temperatures.", "The electrons with a U may settle in several states, and this is the lowest that a search found in this cell."]}, "run_times": {"this_property": ["Our DFT code, r²SCAN+U+rVV10 single point with density of states (30 atoms, 3×3×3 k-mesh, 210-point k-mesh for the density of states, spin-polarised): 6.3 min on 16 vCPUs (Intel Xeon)."]}}